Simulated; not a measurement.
{"formula": "ErCu4Ag", "space_group": "F-43m", "property": "Bader charges", "method": {"name": "r²SCAN, with Bader's analysis of the density", "program": "our DFT code", "known_error": "In our tests on ten compounds of lanthanides with 4f in the core, our DFT code's charge on the lanthanide was 0.03 to 0.08 e higher than VASP's, and no other element's differed by more."}, "notes": ["A Bader charge is not an oxidation state: in a salt it's usually smaller, and in an alloy it also counts how the atoms share the space.", "Our own script averages the atoms' charges, and gives any maximum of the density on a bond between two like atoms of a non-metal or metalloid to those atoms.", "Electrons between the atoms, as in an electride, count as an atom's unless the density has a maximum there.", "The remaining notes are on the crystal's structure and ground state.", "Er is calculated as trivalent, with its 4f electrons held in the core, so their moment and levels are left out. Its PAW file is pslibrary's, regenerated with an added f projector that was set by agreement with VASP."], "structure": {"cell": {"a": 7.041}, "sites": [["Er", "4a", 0, 0, 0], ["Cu", "16e", 0.6241, 0.6241, 0.6241], ["Ag", "4c", 0.25, 0.25, 0.25]], "relaxed_in": "r²SCAN", "starting_structure": "a calculated one from the Materials Project"}, "values": {"mean_charges_e": {"Er": 1.59, "Cu": -0.3, "Ag": -0.41}, "mean_basin_volumes_Å3": {"Er": 14.5, "Cu": 13.5, "Ag": 18.7}}, "ground_state": {"method": "r²SCAN", "program": "our DFT code", "energy_above_hull_meV_per_atom": 0, "magnetic_order_without_4f_moments": "none"}, "run_times": {"this_property": ["Our DFT code, r²SCAN single point with Bader charges (6 atoms, 1,024 k-points): 16 s on 4 vCPUs (AMD EPYC)."]}}